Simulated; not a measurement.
{"formula": "InSb", "space_group": "F-43m", "property": "the optical frequencies, with the atoms that move in each", "method": {"name": "lattice dynamics at Γ, starting from the crystal as relaxed in PBE+D3", "program": "our DFT code", "run_in": "PBE+D3", "as_run": ["Our DFT code calculated the vibrations at Γ by perturbation theory in PBE+D3, for the relaxed crystal."], "in_general": "The harmonic frequencies at the zone centre of the primitive cell are calculated in the ground state's own method and magnetic order, for a metal or an insulator. They leave out the longitudinal shift, anharmonicity and the rest of the zone, so they can't show that a crystal is stable. Against 15 or more crystals' measurements, r²SCAN's and HSE06's highest frequency was typically 2 or 3% off, more if soft. Our DFT code gives the force constants, or VASP the forces on displaced atoms, from which our own scripts take them. The scripts impose the crystal's symmetry and the acoustic sum rule, and find the modes."}, "notes": ["Our DFT code calculated the vibrations at Γ by perturbation theory in PBE+D3, for the relaxed crystal."], "structure": {"cell": {"a": 6.544}, "sites": [["In", "4a", 0, 0, 0], ["Sb", "4c", 0.25, 0.25, 0.25]], "relaxed_in": "PBE+D3", "starting_structure": "a measured one from the Crystallography Open Database"}, "values": {"lowest_optical_vibration_at_Γ_in_cm⁻¹": 174, "highest_vibration_at_Γ_without_the_longitudinal_shift_in_cm⁻¹": 174}, "notes_on_the_results": {"notes": ["Optical vibrations at Γ in cm⁻¹: 174 (×3). Its kinetic energy is 51% In and 49% Sb.", "Each element's frequency in cm⁻¹, if one of its atoms moved in every primitive cell, all in step, with the other atoms held, as a root mean square over sites and directions: In 125 and Sb 121. The root mean square of all the frequencies at Γ, with the three acoustic ones as zero, is 123 cm⁻¹."]}, "run_times": {"this_calculation": ["Our DFT code, PBE+D3 DFPT Γ-point phonons with their ground state (2 atoms, 14×14×14 k-mesh): 24 s on 4 vCPUs (Intel Xeon)."]}}